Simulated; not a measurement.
{"formula": "Ti12In3Bi", "space_group": "Pmmm", "property": "a calculation that gave no result", "of": {"calculation": "magnetocrystalline anisotropy", "settings": {"functional": "r2SCAN", "self-consistent": false}}, "method": {"name": "magnetocrystalline anisotropy, for the crystal as relaxed in r²SCAN", "program": "dft"}, "notes": ["The remaining notes are on the crystal's structure and ground state.", "r²SCAN can give a metal moments that are too large, or that the real one lacks, and can choose the wrong order."], "caution": "The crystal's structure or ground state is in some doubt; see the notes after the results.", "structure": {"cell": {"a": 5.296, "b": 5.293, "c": 10.597}, "sites": [["Ti", "2i", 0.2506, 0, 0], ["Ti", "2j", 0.245, 0, 0.5], ["Ti", "2r", 0, 0.5, 0.1252], ["Ti", "2r", 0, 0.5, 0.3729], ["Ti", "4v", 0.5, 0.2483, 0.2461], ["In", "1f", 0.5, 0.5, 0], ["In", "2q", 0, 0, 0.2504], ["Bi", "1h", 0.5, 0.5, 0.5]], "relaxed_in": "r²SCAN", "starting_structure": "a calculated one from the Alexandria database"}, "ground_state": {"method": "r²SCAN", "program": "dft", "energy_above_hull_meV_per_atom": 8, "magnetic_order": "ferromagnetic", "kind_of_order_is_decided_in_this_method": false}, "notes_on_the_results": {"notes": ["The anisotropy is not settled, since the spins' response to spin–orbit coupling could not be solved.", "The remaining notes are on the crystal's structure and ground state.", "The magnetic order is undecided, since the lowest states are too close to rank with confidence."]}, "run_times": {"this_calculation": ["r²SCAN single point with force-theorem magnetic anisotropy, stopped by an error (16 atoms, 128 k-points, spin-polarised): 3.0 min on 16 vCPUs (Intel Xeon)."]}}